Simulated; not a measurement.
{"formula": "CaAu2", "space_group": "Imma", "property": "Seebeck coefficient against doping and temperature", "of": {"carriers": "electrons"}, "method": {"name": "Boltzmann equation at a constant relaxation time, on HSE06's bands with spin–orbit coupling, as our own script fitted them to its levels and r²SCAN's", "program": "The DFT code and BoltzTraP2 26.3.1", "known_error": "In our tests on five undoped semimetals at 300 K, it had the wrong sign in two, and missed the measured coefficients by 8 to 79 μV/K, while it gave another, Fe₂VAl, a false gap of about 1 eV. In later tests with the DFT code on ScAs and WSi₂, whose bands overlap by over 1 eV, it had the right signs, and missed their small coefficients by up to 7 μV/K. Our only test on a doped crystal whose bands overlap by over 0.1 eV in r²SCAN was Cu₃SbSe₄, which is really a semiconductor, and there it missed measured coefficients by up to 370 μV/K."}, "notes": ["Each mass is that of one parabolic band with as many electrons and the same conductivity or Seebeck coefficient. Those are of the electrons alone, and count the undoped crystal's own among them.", "The values without an axis are for grains of all orientations side by side.", "While one sign of carrier conducts, the coefficient depends on how the relaxation time changes with energy, and not on its length. The second set of values has scattering in proportion to the density of states, which in doped crystals missed measurements by more, nearly always falling short, and sometimes had the wrong sign. Among undoped semimetals it had the measured sign in CoSi, NbP, NbAs, TaAs and ScAs, but on r²SCAN's bands not in Fe₂VAl.", "Doping only moves the Fermi level in the static crystal's bands, which is crude at 10²¹ per cm³. Phonon drag and polarons are left out, and whether the crystal can be so doped or so heated isn't calculated."], "caution": "Some of these results are doubtful; see the notes after them.", "values": {"seebeck_coefficient_microvolt_per_K": null}, "structure": {"cell": {"a": 4.599, "b": 7.076, "c": 8.244}, "sites": [["Ca", "4e", 0, 0.25, 0.0423], ["Au", "8h", 0, 0.04, 0.6608]], "relaxed_in": "r²SCAN", "starting_structure": "a measured one from the Crystallography Open Database"}, "ground_state": {"method": "r²SCAN", "program": "dft", "energy_above_hull_meV_per_atom": 0, "magnetic_order": "none"}, "notes_on_the_results": {"notes": ["The interpolation misses further points by about 32 meV and puts a band edge 72 meV beyond every calculated level, which is more than our check allows. So the figures are only a guide, and aren't counted as this crystal's values.", "The bands are r²SCAN's, corrected by a fit to HSE06's own levels at 64 k-points. Near the edges the fit misses a point that is left out of it by about 16 meV, on average.", "The bands have an overlap of 2.49 eV, against an overlap of 2.03 eV in r²SCAN with spin–orbit coupling. A narrow gap or an overlap can change much with the method, and these results with it. HSE06 was made self-consistent on a thin k-mesh, which can widen a narrow gap by about 0.05 eV.", "Within 0.3 eV of their bottom, the conduction bands have minima at a point near k = (0.25, 0, 1) (2 valleys) and at a point near k = (0.5, 0.13, 0) (4 valleys, 0.29 eV higher). Here k is in the reciprocal axes of the conventional cell. Valleys with a barrier of under 15 meV between them count as one.", "BoltzTraP2 interpolated the bands from 836 k-points that symmetry leaves distinct, and misses further points in and around the overlap by about 32 meV.", "If the real crystal has a gap, even HSE06 may leave it too narrow or closed, since the structure was relaxed without one, which can move the bonds that set it.", "The undoped crystal's own electrons and holes change the coefficient by 10 μV/K or more up to 10²¹ per cm³ at 300 K, up to 10²¹ at 600 K and up to 10²¹ at 900 K, and the second set's often at heavier doping and lower temperature too. Those values hang on the overlap, and on giving electrons and holes the same relaxation time.", "The undoped values hang on the overlap, and the coefficient above all on the assumption that electrons and holes have the same relaxation time.", "The highest power factor is sought among the dopings of 10¹⁷ to 10²¹ per cm³ that give the coefficient the carriers' own sign, and leave the Fermi level within 0.5 eV of the overlap. At 600 and 900 K it is still rising at one of those limits. At 300, 600 and 900 K its coefficient is under 100 μV/K in size, so the carriers' own conduction of heat would leave a poor thermoelectric.", "The remaining notes are on the crystal's structure and ground state.", "Learned potentials relaxed some other structures of this formula and put them higher, and DFT didn't calculate them, so one may still be lower."]}, "run_times": {"this_property": ["r²SCAN+SOC single point with band energies, 11 runs (6 atoms, 400 k-points): from 12 s (bands at 15 k-points) to 33 s (bands at 140 k-points) on 16 vCPUs (AMD EPYC), summing to 4.5 min.", "Gaussian-process model of a hybrid's correction to the bands, 4 runs: 1 to 2 s each on 4 vCPUs (AMD EPYC), summing to 6 s.", "HSE06+SOC single point with band energies, 3 runs (6 atoms, 32 k-points, light settings): from 3.7 min to 4.2 min (both of those: bands at 16 k-points) on 16 vCPUs (AMD EPYC), summing to 12 min.", "BoltzTraP2, band interpolation and Boltzmann transport (6 atoms, 8 bands, 836 irreducible k-points): 35 s on 4 vCPUs (AMD EPYC).", "BoltzTraP2, band interpolation and search for valleys (6 atoms, 8 bands, 836 irreducible k-points): 32 s on 4 vCPUs (AMD EPYC).", "Together these used 4.5 vCPU-hours."]}}